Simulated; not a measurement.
{"step": "AlHI2* → AlHI* + I*", "face": "γ-TiAl(110)", "about": "Part of a network of reactions for the thermal atomic layer deposition of TiAl on itself. The slab was cut from the crystal at rev-vdW-DF2's lattice (a = 2.808, c = 4.064 Å), and is 8.4 Å thick, with its lowest 57% of atoms held and Al outermost. Its indices are those of the usual four-atom cell, whose a is √2 times that one. In rev-vdW-DF2 it had the lowest surface energy, by only 1 to 3%, of 8 endings of 5 low-index faces that aren't polar, each in its smallest cell, at chemical potentials midway between those of the film's equilibria with its two neighbouring solids. In rev-vdW-DF2's tests of this slab with Cl, CO and an adatom, a finer k-mesh than the energies' moved an energy of adsorption by up to 0.02 eV (1.3%), a wider cell (where the site was the same) by 0.02 eV (1.4%), and more held layers by 0.09 eV (6.0%), where the percentages are of those energies' mean size. The film is taken to be this form of the crystal, though it may grow in another, or be amorphous. The clean slab has no moment in rev-vdW-DF2, but r²SCAN+rVV10 has a magnetic state that is 5 meV an atom lower, which isn't used.", "method": "Plane-wave PAW DFT in our DFT code. rev-vdW-DF2 made the structures and vibrations, from starts that learned potentials proposed, and r²SCAN+rVV10, optB88-vdW and RPBE are single points on those structures. optB88-vdW is close kin to rev-vdW-DF2, so their agreement shows little, and RPBE has no dispersion, so it binds large fragments too weakly. A star marks what is adsorbed. Each fragment is alone in its cell on a clean face, where a film that grows is crowded and rough. Energies are electronic, with no zero-point energy unless they say so. The slab is Al48Ti36, with its lowest 48 atoms held, in a cell of 1.37 nm² by 25 Å, with a dipole correction. Its k-mesh is 2×2 shifted for structures and 3×3 for energies, which are extrapolated from a Gaussian smearing of 0.2 eV. Each energy had a search for lower electronic states. rev-vdW-DF2's also tested for a magnet, and the other methods have spin only where it found one. Wavenumbers are with the slab held still, so by the reduced mass the stretch of a bond to one of its atoms is too low, by up to about half where that atom is much the lighter. Reactants and products are each at their lowest found, and apart, from runs that aren't among those timed here. Free molecules and solids were relaxed in rev-vdW-DF2 too, in cells and meshes of their own, and each method has one cutoff for them and the slab. Atoms count as bonded within 1.22 times the sum of their covalent radii plus 0.1 Å, and hollows of different stacking aren't told apart.", "search": "The learned potential PET-MAD began 18 scans and 40 guesses with the bonds half made, and refined the lowest, which it also tried at 24 other places. Another learned potential climbed from 32 copies of the lowest tops. DFT tried 3 of the lowest paths, and a lower one may exist. Moves between sites and conformers are taken to be faster than the step. One calculator jumped between all these structures, which is the likely cause of any warning on its trajectory's energy.", "known_errors": ["Against 15 barriers of small molecules on Ru, Rh, Ir and NiAl, derived from measurements (three are those of functionals that match molecular beams, one of them RPBE), the mean absolute error was 0.41 eV (46% of the mean size) in rev-vdW-DF2, 0.50 (55%) in r²SCAN+rVV10, 0.35 (39%) in optB88-vdW and 0.16 (18%) in RPBE. On average rev-vdW-DF2 put the 7 from the gas 0.56 eV (77%) too low, the 5 splittings on the surface 0.29 eV (31%) too low and the 3 recombinations 0.28 eV (22%) too high. In rev-vdW-DF2, 29 differences between them of over 0.2 eV (0.87 on average) were 58% off, and 86% had the right sign. So rev-vdW-DF2 missed our pass mark (0.2 eV and 25%, with differences under 50% off and 85% right in sign). RPBE met it. Trends between faces are barely tested. No measured case had a halogen, a precursor or a large ligand, or was on Mo or a silicide.", "In all 26 whole reactions that were checked against tabulated enthalpies (of metal halides, carbonyls and RuO₄), all four methods put the way from the gaseous precursor to the film too far uphill, by a mean 1.6 to 1.9 eV a molecule (47% to 57% of the mean size). Their spread doesn't show this error, and how it's shared among the steps is unknown.", "A random 162 steps were searched again on PET-MAD alone, about three times as hard and from another seed. In rev-vdW-DF2 its top was over 0.1 eV lower (about 14% of a typical barrier) in 24, and that much higher in 11. Only 10 of the lower ones were converged saddles that lead to the products, and those were at most 0.5 eV lower.", "As a test of the program alone, VASP made r²SCAN+rVV10 single points on the same structures for 1099 steps of smaller fragments without spin. Its barriers differed from our DFT code's by a mean 0.004 eV (0.6% of their mean size), and by at most 0.03."], "outcome": "The top is a saddle that was converged on DFT's forces, with a negative curvature along its mode. DFT relaxations from its two sides gave the structures before and after it. Those could stop at 0.05 eV/Å, so either may be a shelf and no true minimum.", "top_above_the_reactants_eV": {"rev-vdW-DF2": 0.21, "r²SCAN+rVV10": 0.26, "optB88-vdW": 0.21, "RPBE": 0.23, "range": "0.05 eV, 22% of their mean size (0.05 eV without RPBE)"}, "top_above_the_free_molecule_eV": {"rev-vdW-DF2": -2.07, "r²SCAN+rVV10": -2.23, "optB88-vdW": -2.04, "RPBE": -1.31, "range": "0.92 eV, 48% of their mean size (0.19 eV without RPBE)", "signs": "agree"}, "reaction_energy_eV": {"rev-vdW-DF2": 0.21, "r²SCAN+rVV10": 0.25, "optB88-vdW": 0.21, "RPBE": 0.17, "range": "0.08 eV, 38% of their mean size (0.04 eV without RPBE)", "signs": "agree"}, "rates": {"about": "By transition-state theory, at kT/h over the highest in free energy of the top and the two sides, with no tunnelling, diffusion or count of equivalent paths. Where two fragments meet, a constant is per site, and is to be multiplied by both coverages. The adsorbate's atoms vibrate harmonically on a rigid slab, with imaginary modes and those under 50 cm⁻¹ raised to that, which understates the entropy of what is loosely bound.", "°C": [200, 300, 400], "forward": {"rev-vdW-DF2_zero_point_change_to_the_top_eV": -0.01, "rev-vdW-DF2_prefactor_over_the_top_at_300_°C_per_s": "2.1e+12", "log10_rate_constant_per_s": {"rev-vdW-DF2": [10.2, 10.6, 10.9], "r²SCAN+rVV10": [9.7, 10.2, 10.5], "optB88-vdW": [10.2, 10.6, 10.9], "RPBE": [10.0, 10.4, 10.7], "range": [0.5, 0.4, 0.4], "range_without_RPBE": [0.5, 0.4, 0.4]}}, "backward": {"rev-vdW-DF2_zero_point_change_to_the_top_eV": 0.0, "rev-vdW-DF2_prefactor_over_the_top_at_300_°C_per_s": "1.5e+12", "log10_rate_constant_per_s": {"rev-vdW-DF2": [12.3, 12.3, 12.3], "r²SCAN+rVV10": [12.2, 12.2, 12.2], "optB88-vdW": [12.2, 12.2, 12.2], "RPBE": [11.5, 11.6, 11.7], "range": [0.8, 0.7, 0.6], "range_without_RPBE": [0.1, 0.1, 0.1]}}, "from_the_gas": {"about": "Of an ideal gas that is trapped at every collision, and then either leaves or takes this step, on 15 sites a nm².", "collisions_per_site_and_s_at_10_Pa": [4800.0, 4400.0, 4000.0], "log10_chance_per_collision": {"rev-vdW-DF2": [0.0, 0.0, 0.0], "r²SCAN+rVV10": [0.0, 0.0, 0.0], "optB88-vdW": [0.0, 0.0, 0.0], "RPBE": [0.0, 0.0, 0.0], "range": [0.0, 0.0, 0.0], "range_without_RPBE": [0.0, 0.0, 0.0]}}}, "in_rev-vdW-DF2": {"apart": {"AlHI2*": "Al to 4 Al and 1 Ti; H to 1 Al; I to 1 Al (×2)", "AlHI*": "Al to 4 Al and 1 Ti; H to 1 Al", "I*": "I to 2 Al"}, "along_the_path": {"before": {"eV_against_the_top_on_the_structures_mesh": -0.2, "parting_Al1–I4_Å": 2.72, "bonded": "Al to 4 Al and 1 Ti; H to 1 Al; I to 1 Al (×2)"}, "top": {"eV_against_the_top_on_the_structures_mesh": 0.0, "parting_Al1–I4_Å": 3.46, "bonded": "Al to 4 Al and 1 Ti; H to 1 Al; I to 2 Al"}, "after": {"eV_against_the_top_on_the_structures_mesh": -0.04, "parting_Al1–I4_Å": 3.89, "bonded": "Al to 4 Al and 1 Ti; H to 1 Al; I to 2 Al"}}, "at_the_top": {"bonds_to_the_slab_Å": {"Al1–Al(s)": [2.58, 2.79, 2.87, 3.09], "Al1–Ti(s)": [2.58], "H2–Al(s)": [1.78], "I4–Al(s)": [2.74, 3.12]}, "own_bonds_Å": {"Al1–H2": 1.78, "Al1–I3": 2.58}, "bader_charge_e": -1.42, "bader_charges_e": {"Al1": 0.79, "H2": -0.86, "I3": -0.68, "I4": -0.67}, "work_function_eV": {"clean": 4.29, "with_it": 4.69}, "d_band_centre_of_the_bonded_atoms_when_clean_eV": 1.13, "largest_move_of_a_slab_atom_Å": 0.24, "wavenumbers_cm-1": "31i 20 28 31 87 98 139 231 363 539 1048 1247", "structure_Å": "Al1 0.00 0.00 1.25; H2 -1.45 0.86 1.81; I3 1.62 0.38 3.22; I4 -1.66 -2.75 2.56; Ti(s) 0.16 -0.34 -1.30; Al(s) 2.29 1.06 0.05; Al(s) -2.06 1.10 0.16; Al(s) 2.22 -1.75 -0.01; Al(s) -1.95 -1.71 0.04; Al(s) -1.88 -4.55 0.03"}}, "notes": ["No barrier was sought between the gas and its adsorbed state."], "run_times": ["a search for a fragment's poses with the learned potential PET-MAD (88 atoms): 429 s on 16 vCPUs (AMD EPYC).", "a search for a step's saddles with the learned potential PET-MAD (88 atoms): 1,341 s on 16 vCPUs (Intel Xeon).", "rev-vdW-DF2 search for a saddle and its ends in our DFT code, with the learned potential PET-MAD choosing the steps, 2 runs (88 atoms): 411 to 462 s each on 16 vCPUs (Intel Xeon).", "rev-vdW-DF2 relaxation of a slab in our DFT code (84 atoms): 24 s on 16 vCPUs (AMD EPYC).", "rev-vdW-DF2 single point on a slab in our DFT code, with a search for lower electronic states, 3 runs (84 to 88 atoms): 22 to 975 s each on 16 vCPUs (AMD EPYC, Intel Xeon).", "r²SCAN+rVV10 single point on a slab in our DFT code, with a search for lower electronic states, 2 runs (84 to 88 atoms): 85 to 137 s each on 16 vCPUs (AMD EPYC).", "optB88-vdW single point on a slab in our DFT code, with a search for lower electronic states, 2 runs (84 to 88 atoms): 35 to 90 s each on 16 vCPUs (AMD EPYC).", "RPBE single point on a slab in our DFT code, with a search for lower electronic states, 2 runs (84 to 88 atoms): 26 to 138 s each on 16 vCPUs (AMD EPYC, Intel Xeon).", "searches for saddles and their ends with a learned potential, and not DFT (88 atoms): 21 s on one shared H100.", "rev-vdW-DF2 force constants of an adsorbate by finite differences in our DFT code (88 atoms): 349 s on 16 vCPUs (AMD EPYC)."]}